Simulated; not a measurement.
{"formula": "Rh2B", "space_group": "Pnma", "property": "electric field gradients and quadrupole couplings", "method": {"name": "r²SCAN", "program": "dft", "known_error": "In our tests on 74 crystals, 83 quadrupole couplings of various elements lay typically 10% from the measured ones, and within 25% four times in five, though small ones can be far off."}, "notes": ["The gradients are for atoms at rest. Vzz is the tensor's principal value of largest size. A coupling is the size of eQVzz/h, for the isotope's tabulated quadrupole moment Q (Stone, IAEA, INDC(NDS)-0833, 2021). A site's number counts its element's sites in the structure's order."], "caution": "Some of these results are doubtful; see the notes after them.", "structure": {"cell": {"a": 5.284, "b": 3.812, "c": 6.836}, "sites": [["Rh", "4c", 0.0017, 0.25, 0.1476], ["Rh", "4c", 0.1204, 0.25, 0.5989], ["B", "4c", 0.227, 0.25, 0.8979]], "relaxed_in": "r²SCAN", "starting_structure": "a calculated one from the Materials Project"}, "values": {"sites": {"Rh1": {"Vzz_1e21_V_per_m2": 3.57, "asymmetry": 0.22}, "Rh2": {"Vzz_1e21_V_per_m2": 1.89, "asymmetry": 0.47}, "B": {"Vzz_1e21_V_per_m2": 0.66, "asymmetry": 0.75, "Vzz_axis": "along b", "isotope": "11B", "quadrupole_coupling_size_MHz": 0.649, "highest_NQR_line_MHz": 0.353}}}, "ground_state": {"method": "r²SCAN", "program": "dft", "energy_above_hull_meV_per_atom": 83, "magnetic_order": "none"}, "notes_on_the_results": {"notes": ["By Löwdin's projections, B's p orbital along the axis of Vzz holds 0.81 electrons, and the two across it 0.83 each on average. These counts move charge from anions to cations, so they compare only between sites with like neighbours, and to about 0.03 electron. In our tests an imbalance of under 0.2 electron followed the gradient poorly.", "At Rh1 and Rh2, a coarser mesh of k-points may change the gradient by up to a quarter, or by 0.04 × 10²¹ V/m² where it is small.", "The remaining notes are on the crystal's structure and ground state.", "The crystal lies 83 meV per atom above another structure of this formula, one from our own calculations in space group P2_1/m."]}, "run_times": {"this_property": ["r²SCAN single point with electric field gradients (12 atoms, 1,344 k-points): 13 s on 16 vCPUs (AMD EPYC).", "r²SCAN single point with electric field gradients (12 atoms, 630 k-points): 22 s on 4 vCPUs (AMD EPYC).", "r²SCAN single point (12 atoms, 630 k-points): 32 s on 4 vCPUs (AMD EPYC).", "Together these used 7.1 vCPU-minutes."]}}